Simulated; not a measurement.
{"formula": "Rb2H(BH4)", "space_group": "Imm2", "property": "refractive index and optical absorption", "method": {"name": "r²SCAN by independent particles, moved to HSE06's gap, without excitons, local fields, phonons or spin–orbit coupling", "program": "dft", "known_error": "In our tests on 54 crystals with direct gaps over 1.2 eV, it missed the refractive index measured below the gap by 3% on average, while Abbe numbers were about a quarter too high, and absorption near the edge was often only half the measured."}, "notes": ["Coordinates of k are in the reciprocal axes of the conventional cell.", "The remaining notes are on the crystal's structure and ground state.", "The gap in r²SCAN is typically 20 to 30% too narrow, by our tests."], "values": {"refractive_index_at_long_wavelengths": 1.6, "electronic_permittivity": 2.56, "refractive_index_at_589_nm": 1.63, "refractive_index_at_589_nm_by_polarisation": {"along a": 1.63, "along b": 1.64, "along c": 1.64}, "birefringence_at_long_wavelengths": 0.008, "birefringence_at_589_nm": 0.011, "abbe_number": 25, "onset_of_direct_absorption_at_1_per_μm_eV": 4.85, "onset_above_band_gap_eV": 0.01, "onset_of_direct_absorption_at_10_per_μm_eV": 4.99, "direct_absorption_at_589_nm_per_μm": 0, "efficiency_of_an_ideal_solar_cell_0.5_μm_thick_by_direct_absorption_percent": 0.0}, "structure": {"cell": {"a": 5.073, "b": 8.016, "c": 6.33}, "sites": [["Rb", "4d", 0, 0.229, 0], ["B", "2a", 0, 0, 0.4353], ["H", "2b", 0, 0.5, 0.3698], ["H", "4c", 0.1965, 0, 0.322], ["H", "4d", 0, 0.1247, 0.5452]], "relaxed_in": "r²SCAN", "starting_structure": "a calculated one from the Alexandria database"}, "ground_state": {"method": "r²SCAN", "program": "dft", "energy_above_hull_meV_per_atom": 42, "magnetic_order": "none"}, "notes_on_the_results": {"notes": ["Every transition is moved up by 0.59 eV, which makes the least direct gap 4.85 eV, as in HSE06. That is also its band gap, to within 0.02 eV.", "The transition across r²SCAN's least direct gap, at the zone-boundary point k = (0, 0.5, 0.5), is weak: its Kane energy 2|p|²/m is 0.86 eV, as a mean over polarisations (0.00 along a, 0.45 along b and 2.1 along c). The first transition at that point whose mean Kane energy is 1 eV or more lies 0.46 eV higher.", "Some polarisation reaches 1 per μm at 4.85 eV, and at 5.00 eV all of them do, a spread of 0.16 eV. By axis, it is first reached at 5.00 eV along a, 4.87 eV along b and 4.85 eV along c.", "Up to 12 eV, the mean ε₂, smoothed by 0.1 eV, has 8 peaks, of which the lowest in energy and the most prominent are 3.6 at 5.2 eV, 1.7 at 6.4 eV, 1.7 at 7.4 eV and 3.9 at 8.5 eV.", "The onsets share the error of HSE06's gap. In our tests on crystals other than halides to which it gave 4 to 6 eV, HSE06 missed 14 measured band gaps by 0.4 eV on average, nearly always too narrow, and 28 edges of absorption by as much, either way."]}, "run_times": {"this_property": ["HSE06 single point with band energies (8 atoms, 45 k-points, bands at 9 k-points): 5 s on 16 vCPUs (Intel Xeon).", "r²SCAN single point with independent-particle optics (8 atoms, 144 k-points, 72-point k-mesh for the optics, 40 bands, k·p interpolation between the k-points): 33 s on 4 vCPUs (Intel Xeon).", "r²SCAN single point with independent-particle optics (8 atoms, 144 k-points, 1 k-point for the optics, 16 empty bands): 13 s on 4 vCPUs (Intel Xeon).", "Together these used 4.4 vCPU-minutes."]}}